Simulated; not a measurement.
{"film": "amorphous In–Ga–Zn oxide (In:Ga:Zn = 1:1:2)", "defect": "one added H", "series": "Added H atoms in amorphous In–Ga–Zn oxide (In:Ga:Zn = 1:1:2), from site to site", "method": "Plane-wave PAW DFT in our DFT code, at the one k-point (¼, ¼, ¼) and at the film's own fixed lattice. r²SCAN found the structures, with the middle of a smooth cutoff at 330 eV in the searches and then at 540 eV. HSE06, DD-PBE0 and HISS are single points at those structures, at 510 eV. DD-PBE0 has 1/ε∞ = 0.28 of exact exchange, by the film's calculated ε∞, and HISS is a double range-separated hybrid. An even number of electrons was relaxed without spin, and then tested for a lower magnetic state in r²SCAN, but in the hybrids only at saddles with a narrow gap. \"HSE06, relaxed\" is no single point, but has each structure converged again in HSE06. At each charge DFT relaxed starting structures about the site, and for a full shell that stayed there a learned potential proposed more. The lowest form at the site was taken, which needn't be the lowest in the cell. Where hops were searched, it then settled, step by step, into any lower minimum that it reaches with its electrons kept, either over less than 0.2 eV or, if that minimum is no hop away, by a way no higher than its lowest hop. Values are for the settled form unless they say otherwise. H was searched throughout one sphere, of radius 3.5 Å about an O, so its forms lie at different places. At +1 it's a hydroxyl. At −1 it was searched as H⁻ on metal, and separately as a hydroxyl beside two electrons that metals trap within 4.2 Å of the H, and a level takes the lower of those in each method unless it says otherwise. That second search mostly began by drawing two metals together as the O between them made way. It had no learned potential, hops or settling, so how fast its form arises is unknown, and charge 0 wasn't started from it. A hop moves an O or H by over 1.5 Å to another site, or changes what an H is bonded to. It keeps any trapped electrons at every minimum and saddle on its way, and in r²SCAN has a barrier back of at least 0.15 eV. Its barrier is r²SCAN's highest saddle over the start, with no zero-point energy or correction for images. Where it has several, those within 0.1 eV of that one were tested too, and some lower ones, as where its prefactor is large. Its rate adds the waiting time over any of them that lengthens the wait by a quarter or more in some method. An untested one may still be the slowest. A rate is along that one way, and counts no time in any minimum but the start. A hop's end may fall further. A single hop may be undone, so these aren't the activation energies of diffusion. Climbing-image nudged elastic bands (NEBs) ran towards the likeliest neighbouring minima. A saddle was sought at each hump, and any that converged was relaxed down both sides, until saddles, or NEBs with no hump, joined the two ends, or a few rounds had run. The lowest hops found are given, with each sort of end in turn. Rates are from harmonic transition-state theory with quantum modes and no thermal expansion, times Skodje and Truhlar's tunnelling factor for a parabolic barrier. A prefactor is one saddle's rate divided by exp(−barrier/kT), so it includes the zero-point energy, which the barrier leaves out. Every method's rate has r²SCAN's prefactor, in which any other mode within 15 cm⁻¹ of zero counts as 15. The modes are the whole cell's, at the lower cutoff. Structures and charges are r²SCAN's. In, Ga and Zn count as bonded to O within 2.65, 2.35 and 2.5 Å, and to H within 2.45, 2.2 and 2.25. A bond to O is broken or made if it passes that by 0.15 Å on both sides. Coordinates are in Å from the O, the vacant site, the H or the middle of two H.", "film's_making": "The film is modelled by 8 cubic, periodic and stoichiometric cells of 162 atoms, with no surface and no hydrogen of their own. A learned potential cooled each from a melt, at 30 K/ps from 1,900 to 700 K, at no pressure. Most compositions were cooled more slowly, but those like this one then tend to crystallise. r²SCAN relaxed the cells to zero pressure, though a cube keeps a shear stress of about 1 GPa, and aged them: it put a vacancy (neutral, and +2) or a proton at each O, or a hydride beside each metal atom, relaxed, undid that and relaxed again, and kept any form that was over 0.04 eV lower with no O–O or metal–metal bond. A wider search can still find lower ones. A sputtered or ALD film isn't made so, and its structure may differ.", "known_errors": "At 34 sites r²SCAN's search was repeated with twice the effort and another seed. Of their 50 lowest barriers, 37 stayed within 0.05 eV. The rest moved by a median of 24%, and three several-fold, mostly as the defect began in another form. At the full cutoff and with opposite finite differences, 12 hops' r²SCAN prefactors moved by 0.08 of a decade (root mean square; 20%), but the harmonic approximation itself wasn't tested. Converged again in cells eight times as large, in r²SCAN at the lower cutoff, 61 barriers moved by 0.10 eV (root mean square; 12% of their mean), and most where the defect rearranges the film widely. Nine more had saddles whose filled level lay over r²SCAN's conduction edge or within 0.3 eV of it, and at least four of those ionised. Even with their electrons kept at the defect, the nine fell by 25% on average (17% in HSE06 at those structures), and two by over 75%. At the same structures, 31 r²SCAN barriers differed in VASP by 0.05 eV (root mean square; 6%). Against the RPA at the same structures, 36 barriers of defects with H were on average 12% lower in r²SCAN, and 7 to 8% in HSE06 and DD-PBE0, while HISS's scattered by 12%. For 24 of bare vacancies, the root mean square difference was 5% in HSE06 and DD-PBE0, 10% in r²SCAN and 14% in HISS. ", "lab_check": "We found no measurement of single hops in a film, or of H⁻'s, so only H⁺'s long-range diffusion was tested. For H⁺ in crystalline In₂O₃, HSE06's diffusivity at 450 °C was 6 times the measured one, within our bar of 30 times, but its activation energy was 44% (0.21 eV) too high, which misses our bar of 25%. In amorphous InGaZnO₄, HSE06's diffusivity (a geometric mean of eight cells) was off from four measured ones by a factor of 12 (from the logarithms' root mean square), within the bar of 30, being about 12 times too low at 100 °C and 19 times too high at 400. Its activation energy was 54% (0.44 eV) over the slope through those four, which misses the bar of 25%, and the other methods' were 46 to 68% over. The search was widened after the first comparison, in which HSE06 had a factor of 14 and 61%. The four are from one study, by way of a later paper's figure, of films rich in H whose ratio we took to be 1:1:1, and don't lie on one line: deuterium's slope up to 200 °C is 0.89 eV, and H's from 300 °C is 1.29. In crystalline ZnO, where we set no bar as measured slopes disagree, HSE06's diffusivity at 300 °C was about 85 times two measured ones, which traps may lower. Models of films' anneals and transistors' drift that were built on like calculations have missed their tests against measurements.", "cell": {"atoms": "In18 Ga18 Zn36 O90", "side_Å": 12.79, "film's_density_g/cm³": 5.67}, "site": "cell 2, site 103, an O that was chosen at random, apart from its cell's others", "charges": [{"charge": "+1", "start": {"hydrogen_is": "a hydroxyl", "hydrogen": [{"nearest_O_Å": 1.012, "next_O_Å": 1.61, "between_those_O_Å": 2.61, "nearest_O's_metals": "Ga at 1.87 Å (4 O), Zn at 1.93 Å (4 O)", "Bader_charge_e": 0.63}]}, "search": "33 relaxations at neighbouring places, 23 NEBs and 22 saddles", "hops": [{"hop": "the proton moves to another O", "saddles_on_the_way": 1, "H_moves_Å": [0.79], "film's_change": {"furthest_move": "O by 1.50 Å", "move_over_0.5_Å": "10 O, 5 Zn and 3 In", "bonds_broken": "3 In–O and 3 Zn–O", "bonds_made": "4 In–O and 4 Zn–O"}, "saddle": {"its_unstable_mode_moves_most": "Zn", "hydrogen": [{"nearest_O_Å": 1.055, "next_O_Å": 1.49, "between_those_O_Å": 2.54, "nearest_O's_metals": "Ga at 1.91 Å (4 O), Zn at 2.06 Å (4 O), In at 2.42 Å (6 O)", "Bader_charge_e": 0.64}], "moving_O's_metals": "Ga at 1.81 Å (4 O), Ga at 1.84 Å (4 O), Zn at 2.08 Å (4 O)", "atoms_within_3.5_Å_of_the_moving_O_xyz": "O 0.00 0.00 0.00; Ga 0.57 -1.41 -0.99; Ga -1.61 0.86 0.16; Zn 0.71 1.04 1.66; O -1.02 2.22 1.27; Zn 0.20 0.98 -2.69; O -1.91 1.70 -1.47; O 1.46 -0.64 -2.50; O 1.80 -2.38 -0.11; O 2.31 1.67 0.91; O -2.96 -0.21 0.69; O -0.80 -2.43 -1.76; O 1.62 2.21 -1.96; O 0.29 0.36 3.35", "imaginary_wavenumber_cm⁻¹": 30}, "end": {"hydrogen_is": "a hydroxyl", "hydrogen": [{"nearest_O_Å": 0.971, "next_O_Å": 2.35, "between_those_O_Å": 2.77, "nearest_O's_metals": "Ga at 1.94 Å (4 O), Zn at 2.22 Å (6 O), In at 2.48 Å (6 O)", "Bader_charge_e": 0.59}]}, "end_over_the_start_eV": {"r²SCAN": 0.62, "HSE06": 0.69, "DD-PBE0": 0.69, "HISS": 0.79, "HSE06, relaxed": 0.69}, "barrier_eV": {"r²SCAN": 0.94, "HSE06": 1.03, "DD-PBE0": 1.06, "HISS": 1.22}, "barrier's_range_across_methods": {"eV": 0.29, "percent_of_their_mean": 27}, "zero-point_change_eV": -0.1, "rates": {"100 °C": {"prefactor_THz": 95.0, "log10_of_the_rate_per_second": {"r²SCAN": 1.3, "HSE06": 0.1, "DD-PBE0": -0.4, "HISS": -2.6}, "range_in_decades": 3.9, "H's_rate_over_D's": 1.5}, "250 °C": {"prefactor_THz": 50.0, "log10_of_the_rate_per_second": {"r²SCAN": 4.7, "HSE06": 3.8, "DD-PBE0": 3.5, "HISS": 1.9}, "range_in_decades": 2.8, "H's_rate_over_D's": 1.3}, "400 °C": {"prefactor_THz": 36.0, "log10_of_the_rate_per_second": {"r²SCAN": 6.5, "HSE06": 5.8, "DD-PBE0": 5.6, "HISS": 4.4}, "range_in_decades": 2.1, "H's_rate_over_D's": 1.2}}, "notes": ["At the saddle, a run in relaxed HSE06 failed."]}]}, {"charge": "−1", "start": {"hydrogen_is": "H on metal", "hydrogen": [{"nearest_O_Å": 2.463, "its_metals": "Ga at 1.72 Å (4 O), In at 1.88 Å (5 O)", "Bader_charge_e": -0.46}]}, "search": "22 relaxations at neighbouring places, 22 NEBs and 23 saddles", "ionising": "It can give electrons to the conduction band, as it becomes a hydroxyl. In r²SCAN the lowest such way found has its top 1.59 eV over the start. That is only an upper bound, and has no rate, since the band lies well over its true edge at this k-point.", "hops": [{"hop": "H moves among the metals", "saddles_on_the_way": 2, "at_the_highest": "a rearrangement on the way", "H_moves_Å": [3.78], "film's_change": {"furthest_move": "O by 1.19 Å", "move_over_0.5_Å": "5 O and 1 Zn", "bonds_broken": "2 In–O and 3 Zn–O", "bonds_made": "1 In–O, 1 Ga–O and 3 Zn–O"}, "saddle": {"its_unstable_mode_moves_most": "O", "hydrogen": [{"nearest_O_Å": 2.357, "its_metals": "Ga at 1.74 Å (4 O), In at 2.28 Å (5 O), In at 2.30 Å (5 O)", "Bader_charge_e": -0.51}], "moving_O's_metals": "Ga at 1.88 Å (4 O), Zn at 1.95 Å (5 O), In at 2.19 Å (6 O)", "atoms_within_3.5_Å_of_the_moving_O_xyz": "O 0.00 0.00 0.00; Ga 0.91 0.56 1.54; Zn -1.09 -1.48 -0.63; In 0.14 1.28 -1.77; H 2.38 -0.02 0.83; In 2.04 -1.43 -0.93; O -1.86 0.20 -2.00; O 1.07 -0.37 -2.51; O -0.40 2.01 1.85; In -2.63 1.19 -0.32; O -1.27 -2.41 1.26; O -1.31 2.66 -1.00; O 0.96 -0.72 2.89; O 0.33 -2.98 -0.92; O 1.54 2.69 -0.55; O -3.31 -0.63 0.55", "imaginary_wavenumber_cm⁻¹": 136}, "end": {"hydrogen_is": "H on metal", "hydrogen": [{"nearest_O_Å": 2.5, "its_metals": "Zn at 1.65 Å (3 O), In at 2.02 Å (5 O)", "Bader_charge_e": -0.44}]}, "end_over_the_start_eV": {"r²SCAN": 0.02, "HSE06": -0.1, "DD-PBE0": -0.13, "HISS": -0.25, "HSE06, relaxed": -0.14}, "barrier_eV": {"r²SCAN": 0.58, "HSE06": 0.53, "DD-PBE0": 0.53, "HISS": 0.55, "HSE06, relaxed": 0.52}, "barrier's_range_across_methods": {"eV": 0.05, "percent_of_their_mean": 10}, "zero-point_change_eV": 0.0, "rates": {"100 °C": {"prefactor_THz": 4.1, "log10_of_the_rate_per_second": {"r²SCAN": 4.8, "HSE06": 5.5, "DD-PBE0": 5.5, "HISS": 5.2, "HSE06, relaxed": 5.5}, "range_in_decades": 0.7, "H's_rate_over_D's": 1.1}, "250 °C": {"prefactor_THz": 4.2, "log10_of_the_rate_per_second": {"r²SCAN": 7.1, "HSE06": 7.5, "DD-PBE0": 7.5, "HISS": 7.3, "HSE06, relaxed": 7.6}, "range_in_decades": 0.5, "H's_rate_over_D's": 1.1}, "400 °C": {"prefactor_THz": 4.1, "log10_of_the_rate_per_second": {"r²SCAN": 8.3, "HSE06": 8.7, "DD-PBE0": 8.7, "HISS": 8.5, "HSE06, relaxed": 8.7}, "range_in_decades": 0.4, "H's_rate_over_D's": 1.1}}}, {"hop": "H moves among the metals", "saddles_on_the_way": 4, "at_the_highest": "a rearrangement on the way", "H_moves_Å": [2.93], "film's_change": {"furthest_move": "O by 1.77 Å", "move_over_0.5_Å": "4 O and 2 Zn", "bonds_broken": "1 In–O and 4 Zn–O", "bonds_made": "2 In–O, 1 Ga–O and 3 Zn–O"}, "saddle": {"its_unstable_mode_moves_most": "O", "hydrogen": [{"nearest_O_Å": 2.365, "its_metals": "Ga at 1.82 Å (4 O), In at 2.00 Å (5 O)", "Bader_charge_e": -0.5}], "moving_O's_metals": "Zn at 1.93 Å (4 O), Zn at 1.95 Å (4 O), In at 2.12 Å (5 O)", "atoms_within_3.5_Å_of_the_moving_O_xyz": "O 0.00 0.00 0.00; Zn -1.11 0.30 -1.55; Zn 1.85 -0.33 0.52; In -0.82 0.09 1.95; Ga 1.33 1.88 -1.27; Zn -0.56 -2.73 0.25; O 1.21 -0.45 2.48; O -0.55 2.22 -1.63; O -1.63 -1.81 1.62; O 1.66 0.40 -2.46; O -2.89 -0.01 -0.86; O 2.72 1.30 -0.06; Zn -0.75 3.01 0.38; O -0.75 2.19 2.22; O 2.39 -2.15 0.33; O -0.86 -0.87 -3.09; Zn -3.04 -1.60 0.25", "imaginary_wavenumber_cm⁻¹": 110}, "end": {"hydrogen_is": "H on metal", "hydrogen": [{"nearest_O_Å": 2.5, "its_metals": "Zn at 1.65 Å (3 O), Zn at 1.67 Å (3 O)", "Bader_charge_e": -0.45}]}, "end_over_the_start_eV": {"r²SCAN": 0.36, "HSE06": 0.32, "DD-PBE0": 0.32, "HISS": 0.34, "HSE06, relaxed": 0.32}, "barrier_eV": {"r²SCAN": 0.63, "HSE06": 0.59, "DD-PBE0": 0.6, "HISS": 0.65, "HSE06, relaxed": 0.59}, "barrier's_range_across_methods": {"eV": 0.06, "percent_of_their_mean": 10}, "zero-point_change_eV": 0.01, "other_saddles_that_slow_it": [{"over_r²SCAN's_highest_eV": {"r²SCAN": -0.06, "HSE06": -0.09, "DD-PBE0": -0.09, "HISS": -0.09}, "imaginary_wavenumber_cm⁻¹": 84, "zero-point_change_eV": 0.0, "prefactor_THz": {"100 °C": 0.81, "250 °C": 0.75, "400 °C": 0.72}}], "rates": {"100 °C": {"prefactor_THz": 2.1, "log10_of_the_rate_per_second": {"r²SCAN": 3.6, "HSE06": 4.2, "DD-PBE0": 4.1, "HISS": 3.4, "HSE06, relaxed": 4.3}, "range_in_decades": 0.9, "H's_rate_over_D's": 1.1}, "250 °C": {"prefactor_THz": 2.0, "log10_of_the_rate_per_second": {"r²SCAN": 6.0, "HSE06": 6.4, "DD-PBE0": 6.4, "HISS": 5.9, "HSE06, relaxed": 6.5}, "range_in_decades": 0.6, "H's_rate_over_D's": 1.1}, "400 °C": {"prefactor_THz": 2.0, "log10_of_the_rate_per_second": {"r²SCAN": 7.3, "HSE06": 7.6, "DD-PBE0": 7.6, "HISS": 7.2, "HSE06, relaxed": 7.7}, "range_in_decades": 0.5, "H's_rate_over_D's": 1.1}}, "notes": ["Its rates, and H's over D's (in r²SCAN), count the other saddle given too, while the barrier and the prefactor beside them are those of r²SCAN's highest alone. A height over it is from single points at both saddles, as the search left them, with spin tested only at a narrow gap. Relaxed HSE06 takes HSE06's."]}]}], "note_on_the_runs": "A run of rough relaxations has up to four, with the time of all and the steps of the longest.", "run_times": ["rough r²SCAN relaxations of a search, in our DFT code, 15 runs (163 atoms): 216 to 622 s each on 8 vCPUs (AMD EPYC).", "rough r²SCAN bands, with their saddles and descents, in our DFT code, 45 runs (163 atoms): 129 to 2,783 s each on 8 vCPUs (AMD EPYC).", "r²SCAN saddle search and single point, in our DFT code, 4 runs (163 atoms): 286 to 404 s each on 8 vCPUs (AMD EPYC).", "single points in HSE06, DD-PBE0, HISS, with the search for lower states, in our DFT code, 6 runs (163 atoms): 38 to 53 s each on one H200.", "r²SCAN relaxation and single point, in our DFT code, 3 runs (163 atoms): 207 to 313 s each on 8 vCPUs (AMD EPYC).", "HSE06 relaxation and single point, in our DFT code, 3 runs (163 atoms): 21 to 23 s each on one H200.", "the whole cell's rough r²SCAN force constants, by finite differences, in our DFT code, 5 runs (163 atoms): 164 to 181 s each on one H200.", "HSE06 saddle search and single point, in our DFT code, 2 runs (163 atoms): 25 to 26 s each on one H200.", "single points in r²SCAN, HSE06, DD-PBE0, HISS, with the search for lower states, in our DFT code, 3 runs (163 atoms): 45 to 47 s each on one H100.", "the whole cell's rough r²SCAN force constants, by finite differences, in our DFT code (163 atoms): 174 s on one H100."]}